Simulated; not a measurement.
{"formula": "Sr2CaCu3O6", "space_group": "P4/mmm", "property": "orbital make-up of the electronic states", "method": {"name": "r²SCAN+U (U = 3 eV on Cu), with Löwdin's projections of the states", "program": "our DFT code", "known_error": "In our tests on eleven compounds of Cr to Ni, VASP's U, which acts on other orbitals than our DFT code's, gave the d states 1 to 9 points more of the valence edge, in one made the lowest empty state another band's, and moved the d states' centre up by up to 0.4 eV and the anion's p down by up to 0.6 in the five where those were compared, while another choice of orbitals often changes a share by 10 to 60% of itself."}, "notes": ["Our DFT code projects the states on free atoms' orbitals, made orthogonal by Löwdin's method, and our own script averages over energy, so counts and shares are approximate.", "A shell's centre is the mean energy of the middle 80% of its filled states, over all its element's atoms, and its marks are the means around their 10% and 90% points. Its count includes its share of the bonds, so a formally empty shell has one too.", "What a shell has below the lowest energy that is counted, as in the 2s bands of N, O and F, is left out, so its count can be short.", "Energies are from the Fermi level, and states are counted down to −12 eV. A shell may have gaps between its marks, so its centre is a mean and needn't be a level. Weight in a distant band can pull a mark far out, and the centre too.", "The U lowers the filled states of the shell that it acts on and raises the empty ones, so these figures depend on its size.", "Densities of states are of both spins, and are converged to about 5%, except beside narrow peaks and in dips. Those at the Fermi level are averaged over about 0.1 eV, so beside a steep edge they take in its tail.", "The rest of the states lies in shells that aren't named, such as most elements' outer s, or in no orbital, as between the atoms. Most metals' empty p shells aren't projected on, so their neighbours' counts and shares take in part of that weight.", "The empty d shells of Sr and Ca are projected on for the shares, and not for the counts.", "The d shells of Sr and Ca are wide enough to take in part of the neighbours' states, so their weight at the Fermi level can be too high.", "The remaining notes are on the crystal's structure and ground state.", "r²SCAN+U can choose the wrong magnetic order, or give one to a crystal that really has none."], "caution": "The crystal's structure or ground state is in some doubt; see the notes after the results.", "structure": {"cell": {"a": 3.754, "c": 11.663}, "sites": [["Sr", "2g", 0, 0, 0.2971], ["Ca", "1a", 0, 0, 0], ["Cu", "1d", 0.5, 0.5, 0.5], ["Cu", "2h", 0.5, 0.5, 0.1462], ["O", "2h", 0.5, 0.5, 0.3463], ["O", "4i", 0, 0.5, 0.134]], "relaxed_in": "r²SCAN+U (U = 3 eV on Cu)", "starting_structure": "a calculated one from the Alexandria database"}, "values": {"filled_shells": {"Cu 3d": {"electrons_per_atom": 9.3, "centre_eV": -3.5, "lower_mark_eV": -5.5, "upper_mark_eV": -1.1}, "O 2p": {"electrons_per_atom": 5.2, "centre_eV": -2.5, "lower_mark_eV": -5.4, "upper_mark_eV": -0.6}}, "states_at_the_fermi_level_per_eV_per_atom": 0.25, "mean_states_per_eV_per_atom_in_ranges_from_the_fermi_level": {"−1.5 to 0 eV": 0.84, "−0.3 to 0 eV": 0.58, "0 to 0.3 eV": 0.13, "0 to 1.5 eV": 0.11}, "shares_at_the_fermi_level_percent": {"O 2p": 59, "Cu 3d": 36, "Sr 4d": 2, "the rest": 3}, "states_at_the_fermi_level_per_eV_per_atom_of_its_element": {"Sr 4d": 0.032, "Ca 3d": 0.003, "Cu 3d": 0.35, "O 2p": 0.29}}, "ground_state": {"method": "r²SCAN+U", "program": "our DFT code", "energy_above_hull_meV_per_atom": 90, "magnetic_order": "antiferromagnetic", "kind_of_order_is_decided_in_this_method": false}, "notes_on_the_results": {"notes": ["Within 1.5 eV of the Fermi level the density of states, per eV and atom and averaged over about 0.1 eV, is highest (1.37) at −1.05 eV. It stays above half of that from −2.53 to −0.88 eV, which reaches beyond those 1.5 eV. Within 1.5 eV of the Fermi level it is lowest (0.079) at the upper end of that range.", "The remaining notes are on the crystal's structure and ground state.", "The magnetic order is undecided, since the lowest states are too close to rank with confidence.", "The electrons with a U may settle in several states, and this is the lowest that a search found in this cell.", "The crystal comes out as a metal with its U, which suits insulators: a U favours moments, and an order of charges or orbitals that would open a gap can be missed."]}, "run_times": {"this_property": ["Our DFT code, r²SCAN+U single point with density of states, 2 runs (24 atoms, 300 k-points, 972-point k-mesh for the density of states, spin-polarised): 2.2 to 3.0 min each on 16 vCPUs.", "Of these, the runs added for the analysis of the shells (methods run: r²SCAN+U) used 35 vCPU-minutes.", "Of these, the runs added for the analysis of the Fermi level (methods run: r²SCAN+U) used 48 vCPU-minutes.", "A calculation may also rest on runs that weren't added for it."]}}